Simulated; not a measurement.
{"molecule": "W(OMe)3", "what": "The cross section and rate for the ionisation of trimethoxotungsten by electrons, with its polarisability, in the gas", "formula": "C3H9O3W", "ligands": {"OMe": "methoxo"}, "about": "Each species is calculated as one molecule in vacuum, in its lowest form found. Molecules are chosen to fill series, and some have never been made.", "series": ["The ions of M(OMe)3, in the gas", "The ions of WX3, in the gas", "The ions of W(OMe)ₙ, in the gas"], "method": {"structure": "The lowest form found of the neutral, a doublet, from starts that the learned potential OrbMol-v2 proposed. It was relaxed in ωB97X-D3(BJ), in PySCF.", "cross_section": "The binary-encounter-Bethe (BEB) model of Kim and Rudd (Phys. Rev. A 50, 3954), a formula with no fitted constant, on the binding and kinetic energies of Hartree–Fock orbitals from PySCF 2.15.1. Those are in def2-TZVP. The level with the largest share (99%) of the orbital that ωB97X-D3(BJ)'s ion lacks is moved to ωB97M-V's vertical ionisation energy, as is any that lies above that, and the others keep Hartree–Fock's energies, which are often too deep. The rates depend strongly on those levels, so they're rougher than the peak. It's the total over all the ions that a collision gives, but leaves out excitation followed by autoionisation. Orbitals of like energies are listed together. Atoms beyond Ne have that basis uncontracted, and SBKJC core potentials, after Huo and Kim (Chem. Phys. Lett. 319, 576). Ionisation from those cores is left out.", "on_G₀W₀'s_levels": "The same sum, on ωB97X-D3(BJ)'s orbitals in that basis, with their binding energies from PySCF's G₀W₀ (density-fitted, by analytic continuation), and with no level moved. Each estimates a band of the photoelectron spectrum, without spin–orbit coupling, though beyond about 20 eV a real band often breaks up into satellites. Levels that DFT puts deeper than 40 eV only keep DFT's energies, and are marked so. A level's make-up is Löwdin's, in the free atoms' orbitals. Each spin has levels of its own, which only roughly stand for the ion's multiplets.", "dipole_and_polarisability": "ωB97M-V without its VV10 term, in PySCF, with all electrons in x2c-TZVPPall and diffuse functions. The polarisability is the electronic part alone, from the dipole in small static fields."}, "checks_against_measurements": ["On 1 measured peak cross section of a transition metal's compound, BEB on Hartree–Fock's levels is off by 0.30 Å² (2.0%), but that is too few to judge. BEB on G₀W₀'s levels is off by 9.7%.", "The rates, and the cross sections away from the peak, aren't checked.", "On 23 measured first photoelectron bands of transition metals' compounds (mostly closed shells), G₀W₀ is off by a mean of 0.25 eV (2.6%) and at most 0.7 eV, which passes the limit of 5% that was set beforehand. Their deeper levels aren't checked.", "On 16 measured polarisabilities (of hydrides, halides, three metallocenes and OsO4), ωB97M-V is off by a mean of 0.31 Å³ (3.6%), which passes the limit of 6% that was set beforehand, as do its trends. It had no case like this one, so this counts as unchecked."], "vertical_ionisation_energy_eV": {"ωB97M-V": 6.34, "PBE0-D3(BJ)": 6.09, "r²SCAN-D4": 6.02, "B2GP-PLYP-D3(BJ)": 6.17, "CCSD(T)": 6.27}, "Hartree–Fock_orbitals_[binding_eV,kinetic_eV,electrons]": [[7.0, 32.1, 1, "moved to the ionisation energy"], [7.6, 32.7, 1], [8.6, 55.1, 1], [11.7, 54.3, 2], [12.2, 52.3, 2], [12.6, 50.6, 2], [12.9, 47.6, 2], [13.1, 46.6, 2], [13.4, 44.0, 2], [16.0, 44.8, 1], [16.4, 45.9, 1], [16.5, 34.4, 2], [16.8, 51.1, 2], [16.9, 39.8, 2], [17.2, 36.5, 6], [17.6, 41.8, 2], [18.5, 49.3, 2], [24.4, 42.9, 2], [24.9, 45.1, 2], [25.5, 43.9, 2], [35.7, 72.2, 4], [36.7, 71.6, 2], [52.7, 50.1, 2], [54.8, 49.5, 4], [94.2, 36.7, 2], [306.9, 436.0, 6], [559.3, 794.4, 6]], "BEB_cross_section_Å²": {"8 eV": 0.376, "10 eV": 1.09, "12 eV": 1.76, "15 eV": 3.36, "20 eV": 6.66, "30 eV": 12.1, "50 eV": 16.8, "70 eV": 18.1, "100 eV": 17.9, "200 eV": 14.7, "500 eV": 8.84, "1000 eV": 5.42}, "its_peak": {"eV": 80, "Å²": 18.2}, "BEB_rate_coefficient_for_Maxwellian_electrons_m³_per_s": {"kT = 2 eV": {"value": 1.2e-15, "with_the_methods'_highest_and_lowest_ionisation_energies": [1.2e-15, 1.4e-15]}, "kT = 3 eV": {"value": 6.1e-15, "with_the_methods'_highest_and_lowest_ionisation_energies": [6.1e-15, 6.6e-15]}, "kT = 5 eV": {"value": 2.9e-14, "with_the_methods'_highest_and_lowest_ionisation_energies": [2.9e-14, 3e-14]}, "kT = 10 eV": {"value": 1.3e-13, "with_the_methods'_highest_and_lowest_ionisation_energies": [1.3e-13, 1.3e-13]}}, "on_G₀W₀'s_levels": {"G₀W₀_levels_[binding_eV,kinetic_eV,electrons,make-up]": [[6.0, 30.2, 1, "60% W 5d, 37% W 6s"], [6.4, 42.5, 2, "70% W 5d"], [10.3, 57.9, 2, "75% O 2p"], [10.8, 55.5, 2, "68% O 2p"], [11.2, 53.8, 2, "68% O 2p"], [11.5, 50.7, 2, "56% O 2p"], [11.9, 48.6, 2, "50% O 2p"], [12.2, 46.1, 2, "44% O 2p, 20% H 1s"], [14.8, 42.6, 2, "39% O 2p, 34% C 2p"], [15.2, 33.3, 2, "48% C 2p, 24% H 1s"], [15.5, 41.2, 2, "38% C 2p, 36% O 2p"], [15.5, 50.1, 2, "47% O 2p, 30% C 2p"], [15.9, 35.0, 5, "45% C 2p, 28% O 2p"], [15.9, 38.2, 1, "40% C 2p, 33% O 2p"], [16.1, 43.0, 2, "40% O 2p, 32% C 2p"], [17.0, 50.0, 2, "46% O 2p, 24% C 2p"], [21.7, 45.0, 2, "37% C 2s, 32% H 1s"], [22.3, 47.2, 2, "36% C 2s, 31% H 1s"], [22.7, 46.2, 2, "36% C 2s, 27% H 1s"], [30.0, 71.9, 2, "66% O 2s"], [30.8, 72.5, 4, "66% O 2s"], [47.4, 50.5, 1, "100% W 5p", "DFT's"], [48.4, 50.0, 2, "98% W 5p", "DFT's"], [49.4, 49.4, 3, "96% W 5p", "DFT's"], [84.4, 37.2, 2, "98% W 5s", "DFT's"], [281.0, 435.6, 6, "99% C 1s", "DFT's"], [523.2, 793.8, 6, "100% O 1s", "DFT's"]], "BEB_cross_section_Å²": {"8 eV": 0.964, "10 eV": 1.96, "12 eV": 3.09, "15 eV": 5.3, "20 eV": 9.61, "30 eV": 15.7, "50 eV": 20.7, "70 eV": 21.8, "100 eV": 21.3, "200 eV": 17.1, "500 eV": 10.2, "1000 eV": 6.2}, "its_peak": {"eV": 74, "Å²": 21.8}, "BEB_rate_coefficient_for_Maxwellian_electrons_m³_per_s": {"kT = 2 eV": 2.4e-15, "kT = 3 eV": 1e-14, "kT = 5 eV": 4.3e-14, "kT = 10 eV": 1.7e-13}, "agreement": "Its first level, at 6.00 eV, is 5% below ωB97M-V's vertical ionisation energy without its spin–orbit shift. Its peak is 20% above that on Hartree–Fock's levels, and its rate at kT = 3 eV is 71% above theirs."}, "in_ωB97M-V": {"dipole_moment_D": 2.29, "mean_polarisability_Å³": 16.2}, "atoms_in_ωB97X-D3(BJ)_Å": "W 0.000 0.000 0.000; C 1.099 0.198 -2.999; O 0.420 0.148 -1.775; H 0.387 0.026 -3.822; H 1.564 1.188 -3.129; H 1.881 -0.578 -3.032; C 1.560 -0.111 2.794; O 0.707 -0.043 1.686; H 2.335 -0.878 2.631; H 2.044 0.865 2.955; H 0.977 -0.374 3.692; C -2.545 -1.500 0.122; O -1.855 -0.259 0.138; H -3.624 -1.294 0.222; H -2.375 -2.041 -0.823; H -2.230 -2.146 0.958", "run_times": ["ωB97X-D3(BJ) relaxations of a neutral species, with its vibrations, and its single points in four functionals and with spin–orbit coupling, and its ions at that structure, its Hartree–Fock orbitals and its dipole in small fields, in PySCF (16 atoms): 2,493 s on 8 vCPUs (AMD EPYC).", "ωB97X-D3(BJ) single points of a neutral and its cation, with the neutral's Hartree–Fock orbitals and G0W0 levels, in PySCF (16 atoms): 130 s on 8 vCPUs (Intel Xeon)."]}